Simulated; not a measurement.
{"formula": "LiCe2AgO2Te2", "space_group": "P-4m2", "property": "orbital make-up of the electronic states", "method": {"name": "r²SCAN, with Löwdin's projections of the states", "program": "our DFT code", "known_error": "In our tests on 61 crystals, our DFT code and VASP agreed within 0.05 eV on a centre and 1 point on a share nine times in ten, but another choice of orbitals often changes a share by 10 to 60% of itself, and typically moves a centre by 0.1 eV, or by 0.3 for an early metal's d and 0.7 for a metal's p."}, "notes": ["Our DFT code projects the states on free atoms' orbitals, made orthogonal by Löwdin's method, and our own script averages over energy, so counts and shares are approximate.", "A shell's centre is the mean energy of the middle 80% of its filled states, over all its element's atoms, and its marks are the means around their 10% and 90% points. Its count includes its share of the bonds, so a formally empty shell has one too.", "What a shell has below the lowest energy that is counted, as in the 2s bands of N, O and F, is left out, so its count can be short.", "Energies are from the valence-band top, and states are counted down to −12 eV, or −17 for Te 5s. A shell may have gaps between its marks, so its centre is a mean and needn't be a level. Weight in a distant band can pull a mark far out, and the centre too.", "The shares of the highest filled and the lowest empty state are means over any states that are degenerate with them. Those within 0.3 eV can differ, since a flatter band nearby can outweigh that state.", "The rest of the states lies in shells that aren't named, such as most elements' outer s, or in no orbital, as between the atoms. Most metals' empty p shells aren't projected on, so their neighbours' counts and shares take in part of that weight.", "The d shell of Ce is wide enough to take in part of the neighbours' states, so its weight in the filled states can be too high.", "These states are calculated without spin–orbit coupling, which would split Ce 4f and Te 5p.", "The remaining notes are on the crystal's structure and ground state.", "r²SCAN leaves the 4f electron of trivalent Ce at the Fermi level, which can make an insulator a metal. A partly filled 4f shell has several states in r²SCAN, and a calculation can end in one that is up to 0.1 eV per atom above the lowest.", "Beside the open 4f shell of trivalent Ce, Eu or Yb, the gap in r²SCAN usually opens at the 4f levels, and was 4 to 8 times too narrow in our tests on five oxides.", "r²SCAN can choose the wrong magnetic order, or give one to a crystal that really has none."], "caution": "The crystal's structure or ground state is in some doubt; see the notes after the results.", "structure": {"cell": {"a": 4.201, "c": 9.769}, "sites": [["Li", "1a", 0, 0, 0], ["Ag", "1b", 0.5, 0.5, 0], ["Ce", "2g", 0, 0.5, 0.3838], ["O", "1c", 0.5, 0.5, 0.5], ["O", "1d", 0, 0, 0.5], ["Te", "2g", 0, 0.5, 0.8076]], "relaxed_in": "r²SCAN", "starting_structure": "a calculated one from the Open Quantum Materials Database"}, "values": {"filled_shells": {"Ag 4d": {"electrons_per_atom": 9.9, "centre_eV": -5.16, "lower_mark_eV": -5.6, "upper_mark_eV": -3.5}, "Ce 5d": {"electrons_per_atom": 1.3, "centre_eV": -4.7, "lower_mark_eV": -7.0, "upper_mark_eV": -2.5}, "Ce 4f": {"electrons_per_atom": 1.2, "centre_eV": -0.45, "lower_mark_eV": -3.9, "upper_mark_eV": 0.0}, "O 2p": {"electrons_per_atom": 4.7, "centre_eV": -4.62, "lower_mark_eV": -5.4, "upper_mark_eV": -3.6}, "Te 5s": {"electrons_per_atom": 1.7, "centre_eV": -11.75, "lower_mark_eV": -12.0, "upper_mark_eV": -9.9}, "Te 5p": {"electrons_per_atom": 4.9, "centre_eV": -3.14, "lower_mark_eV": -5.5, "upper_mark_eV": -1.6}}, "shares_within_0.3_eV_of_the_valence_band_top_percent": {"Ce 4f": 97, "Ce 5d": 1, "O 2p": 1, "Te 5p": 1}, "shares_within_0.3_eV_of_the_conduction_band_bottom_percent": {"Ce 4f": 93, "Ce 5d": 4, "the rest": 2}, "shares_of_the_highest_filled_state_percent": {"Ce 4f": 95, "O 2p": 2, "Te 5p": 1, "Ce 5d": 1}, "shares_of_the_lowest_empty_state_percent": {"Ce 4f": 80, "Ce 5d": 16, "the rest": 4}, "other_spins_edge_below_the_valence_band_top_eV": 0.92, "other_spins_edge_above_the_conduction_band_bottom_eV": 0.6, "top_and_bottom_have_opposite_spins": false}, "ground_state": {"method": "r²SCAN", "program": "our DFT code", "energy_above_hull_meV_per_atom": 4, "magnetic_order": "ferromagnetic", "kind_of_order_is_decided_in_this_method": false}, "notes_on_the_results": {"notes": ["The remaining notes are on the crystal's structure and ground state.", "The magnetic order is undecided, since no other order was obtained on this structure.", "A distortion to a lower symmetry shifts atoms by up to 0.01 Å, which is averaged out in the structure that is given."]}, "run_times": {"this_property": ["Our DFT code, r²SCAN single point with density of states (32 atoms, 48 k-points, 294-point k-mesh for the density of states, spin-polarised): 32 min on 16 vCPUs (Intel Xeon)."]}}